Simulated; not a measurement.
{"material": "amorphous Be₂Ta₂O₇ on GaN", "family": "amorphous insulators on GaN and silicon carbide", "design": {"channel": "GaN", "host": "Ta", "guest": "Be", "share": 0.5, "nitrogen": 0}, "what": "one cell of amorphous Be₂Ta₂O₇", "formula": "Be20Ta20O70", "method": "Quenched from the melt with the learned potential PET-MAD, which also gave the vibrations, and relaxed with its cell in r²SCAN (our DFT code). The gap with vibrations is from one snapshot, so its difference from the gap at rest is noisy. A gap is at Γ. It passes over one filled level for every 20 anions, and up to as many empty ones that are spread over fewer than ten atoms. The optical permittivity is from r²SCAN in VASP.", "check_against_measurements": {"summary": "Barriers for holes were compared with 18 photoemission values from three groups, mostly of simple oxides on GaN. A change of insulator within one group's values was 0.63 eV off, against 1.03 eV for predicting no change, but among the metal oxides alone it was hardly better than predicting no change. Barriers for electrons failed the same check (1.6 eV off, no better than no change), and oxynitrides, the interface's own dipole and the other properties are unchecked.", "properties": {"barrier for holes": {"bar": "missed, with an error in a change of 0.63 eV, where 0.5 was allowed and predicting no change gives 1.03", "least_change_taken_as_resolved": "0.65 eV"}}, "failed": {"barrier for electrons": "an error in a change of 1.63 eV, against a bar of 0.50 and 1.60 for predicting no change"}}, "known_limit": "Against 12 measured cases on GaN and SiC, ten of this method's conduction edges were within about 0.8 eV, as often high as low. MgO's was about 3 eV too low, and that of an oxide of Al and Ti 1.5 eV too high. So a change in the barrier for electrons between insulators was no better than predicting none.", "caveats": ["By our own rule, a cell is partly crystallised if its cations' strongest Bragg peak is over half a perfect crystal's. Glassy ones have 0.15 to 0.4 of it, and some lie between.", "The hybrid's gaps of these glasses can miss those of real films by about 2 eV either way. Silica's is 9.9 eV against a measured 8.9 (Afanas'ev and Stesmans, 2000), and MgO's barriers on GaN are 2.3 eV for holes and 0.1 for electrons, against a measured 1.2 and 2.8 (Supardan and colleagues, 2019)."], "quench_ps": 15.0, "partly_crystallised": false, "density_g_cm3": 5.917, "optical_permittivity_zz": 3.671, "gap_ev": {"r2scan": 3.954, "hse06": 5.052, "dielectric_dependent_pbe0": 6.035, "dielectric_dependent_pbe0_with_vibrations": 5.707}, "cations": {"Be": {"anions_around": 3.65, "median_bond_angstrom": 1.611}, "Ta": {"anions_around": 5.6, "median_bond_angstrom": 1.956}}, "largest_force_left_ev_angstrom": 0.053, "structure_from_learned_potential": {"lattice_angstrom": [[11.144, 0.0, 0.0], [0.0, 11.144, 0.0], [0.0, 0.0, 11.144]], "sites_fractional": [["O", 0.3629, 0.0453, 0.9507], ["Ta", 0.4158, 0.1855, 0.0364], ["O", 0.3645, 0.5648, 0.6529], ["O", 0.9891, 0.654, 0.4654], ["O", 0.454, 0.4948, 0.8609], ["Ta", 0.1264, 0.6206, 0.3809], ["Ta", 0.6194, 0.7127, 0.3912], ["Ta", 0.7591, 0.0051, 0.8083], ["Ta", 0.4221, 0.4749, 0.5114], ["O", 0.0603, 0.8719, 0.0073], ["Be", 0.9855, 0.7494, 0.0122], ["O", 0.8133, 0.4445, 0.5547], ["O", 0.6829, 0.9934, 0.6515], ["O", 0.0899, 0.1539, 0.9927], ["O", 0.7621, 0.8336, 0.8575], ["O", 0.0093, 0.5522, 0.6923], ["Be", 0.3666, 0.4326, 0.9501], ["O", 0.6393, 0.8232, 0.0412], ["O", 0.6167, 0.578, 0.2734], ["O", 0.9691, 0.0407, 0.1992], ["Be", 0.9947, 0.5202, 0.134], ["Be", 0.8232, 0.7046, 0.8383], ["Be", 0.0934, 0.3728, 0.2254], ["O", 0.5194, 0.3372, 0.1345], ["O", 0.7571, 0.6163, 0.9386], ["O", 0.4346, 0.1069, 0.6973], ["O", 0.6801, 0.7852, 0.2473], ["Be", 0.6926, 0.3932, 0.6137], ["O", 0.1486, 0.7159, 0.2389], ["O", 0.4005, 0.8126, 0.7271], ["Ta", 0.3388, 0.1481, 0.5543], ["Be", 0.7004, 0.0905, 0.071], ["O", 0.7492, 0.68, 0.4809], ["O", 0.9049, 0.2366, 0.3534], ["O", 0.2309, 0.9798, 0.163], ["Ta", 0.6292, 0.5131, 0.8859], ["O", 0.3465, 0.6133, 0.2529], ["Be", 0.9551, 0.2441, 0.4806], ["O", 0.0585, 0.3239, 0.5266], ["O", 0.3643, 0.3145, 0.55], ["Be", 0.6131, 0.813, 0.8977], ["O", 0.3405, 0.4975, 0.0734], ["O", 0.3137, 0.1158, 0.3796], ["O", 0.3341, 0.9528, 0.5276], ["Ta", 0.8316, 0.1218, 0.2567], ["Be", 0.3437, 0.8907, 0.1693], ["Be", 0.9116, 0.1654, 0.7289], ["Be", 0.621, 0.8998, 0.1675], ["O", 0.782, 0.1811, 0.7975], ["O", 0.0676, 0.9142, 0.5743], ["O", 0.5847, 0.5619, 0.0626], ["Ta", 0.6681, 0.1029, 0.5277], ["O", 0.5128, 0.107, 0.4637], ["Be", 0.9805, 0.011, 0.6198], ["Ta", 0.0917, 0.0111, 0.0848], ["O", 0.2376, 0.9543, 0.7502], ["O", 0.3479, 0.8358, 0.3129], ["O", 0.4632, 0.6519, 0.4454], ["O", 0.3322, 0.7868, 0.0748], ["O", 0.1674, 0.2996, 0.3145], ["O", 0.1327, 0.444, 0.87], ["O", 0.2197, 0.4919, 0.4512], ["O", 0.7936, 0.6576, 0.7111], ["Ta", 0.2138, 0.8509, 0.6126], ["Be", 0.2629, 0.2067, 0.2874], ["O", 0.5842, 0.1543, 0.0227], ["O", 0.7693, 0.055, 0.4057], ["O", 0.5532, 0.6878, 0.8457], ["O", 0.9645, 0.7068, 0.871], ["O", 0.0275, 0.2367, 0.7676], ["Ta", 0.2454, 0.6525, 0.1061], ["O", 0.688, 0.2541, 0.5762], ["Be", 0.6432, 0.2841, 0.0737], ["Ta", 0.4037, 0.9792, 0.7998], ["O", 0.7813, 0.016, 0.9804], ["O", 0.9149, 0.0023, 0.7454], ["Ta", 0.0937, 0.6096, 0.8251], ["O", 0.044, 0.3782, 0.0956], ["O", 0.2366, 0.7291, 0.472], ["O", 0.6679, 0.3637, 0.9616], ["O", 0.4452, 0.4223, 0.3476], ["Ta", 0.4333, 0.9695, 0.3663], ["O", 0.0747, 0.6222, 0.0425], ["O", 0.3201, 0.2006, 0.1659], ["Be", 0.7749, 0.871, 0.0056], ["O", 0.0625, 0.503, 0.2672], ["Ta", 0.8734, 0.5907, 0.5857], ["O", 0.8558, 0.5576, 0.1548], ["O", 0.5721, 0.4578, 0.5638], ["O", 0.7046, 0.0119, 0.1887], ["O", 0.7611, 0.221, 0.1379], ["O", 0.5655, 0.9408, 0.8462], ["Ta", 0.3895, 0.6544, 0.7894], ["Be", 0.3498, 0.7091, 0.3735], ["Ta", 0.4783, 0.4905, 0.1961], ["Be", 0.1524, 0.3672, 0.4379], ["O", 0.1817, 0.7125, 0.7151], ["Be", 0.7604, 0.3176, 0.8531], ["O", 0.5626, 0.876, 0.4276], ["O", 0.264, 0.6412, 0.9074], ["O", 0.4769, 0.9661, 0.1987], ["O", 0.1894, 0.1537, 0.6121], ["O", 0.6985, 0.4204, 0.7591], ["Ta", 0.732, 0.6579, 0.119], ["Be", 0.0769, 0.2352, 0.6346], ["O", 0.8579, 0.778, 0.0737], ["O", 0.9414, 0.1428, 0.5835], ["Ta", 0.0402, 0.3133, 0.9291], ["O", 0.3575, 0.2982, 0.9335], ["O", 0.8864, 0.3547, 0.9117]]}, "structure_after_r2scan": {"lattice_angstrom": [[10.967, 0.261, -0.02], [0.261, 11.057, -0.251], [-0.02, -0.251, 11.395]], "sites_fractional": [["O", 0.3553, 0.0502, 0.9494], ["Ta", 0.4104, 0.1925, 0.0356], ["O", 0.3763, 0.5658, 0.6479], ["O", 0.9927, 0.6546, 0.4721], ["O", 0.4439, 0.494, 0.8587], ["Ta", 0.1307, 0.6204, 0.3828], ["Ta", 0.6244, 0.7075, 0.3869], ["Ta", 0.77, 0.9941, 0.8111], ["Ta", 0.4297, 0.472, 0.5042], ["O", 0.0587, 0.8692, 0.0183], ["Be", 0.9862, 0.7458, 0.0176], ["O", 0.8236, 0.4287, 0.5492], ["O", 0.6962, 0.9886, 0.6549], ["O", 0.0868, 0.1491, 0.9828], ["O", 0.7568, 0.8234, 0.8612], ["O", 0.0228, 0.5485, 0.6785], ["Be", 0.3526, 0.4406, 0.9467], ["O", 0.6339, 0.8275, 0.0407], ["O", 0.6201, 0.5724, 0.2667], ["O", 0.9723, 0.0645, 0.2015], ["Be", 0.0004, 0.5226, 0.1336], ["Be", 0.8212, 0.6938, 0.8397], ["Be", 0.1016, 0.3731, 0.2195], ["O", 0.513, 0.3376, 0.1241], ["O", 0.7543, 0.609, 0.934], ["O", 0.4289, 0.116, 0.7048], ["O", 0.6765, 0.7813, 0.2435], ["Be", 0.6973, 0.3872, 0.6175], ["O", 0.1453, 0.7237, 0.2524], ["O", 0.3988, 0.8152, 0.7232], ["Ta", 0.3436, 0.1531, 0.5578], ["Be", 0.7008, 0.0873, 0.0709], ["O", 0.7544, 0.6649, 0.4764], ["O", 0.859, 0.2665, 0.356], ["O", 0.2286, 0.9878, 0.1676], ["Ta", 0.6207, 0.5093, 0.8868], ["O", 0.3416, 0.6114, 0.259], ["Be", 0.9039, 0.3287, 0.4698], ["O", 0.0363, 0.3277, 0.5137], ["O", 0.3768, 0.3174, 0.5488], ["Be", 0.6086, 0.8144, 0.8982], ["O", 0.337, 0.5055, 0.0735], ["O", 0.3257, 0.1198, 0.382], ["O", 0.3402, 0.9562, 0.5291], ["Ta", 0.8227, 0.1332, 0.2594], ["Be", 0.3431, 0.893, 0.1789], ["Be", 0.912, 0.1809, 0.7315], ["Be", 0.6194, 0.9029, 0.1688], ["O", 0.7915, 0.174, 0.8054], ["O", 0.0735, 0.9059, 0.5744], ["O", 0.5811, 0.5615, 0.0603], ["Ta", 0.687, 0.0935, 0.5325], ["O", 0.5251, 0.1011, 0.4771], ["Be", 0.9831, 0.9964, 0.6368], ["Ta", 0.0897, 0.0165, 0.0846], ["O", 0.2326, 0.9658, 0.7462], ["O", 0.3528, 0.8374, 0.3175], ["O", 0.4715, 0.6516, 0.4423], ["O", 0.3297, 0.7864, 0.0858], ["O", 0.1597, 0.2925, 0.3123], ["O", 0.1332, 0.4497, 0.8703], ["O", 0.2178, 0.4833, 0.4496], ["O", 0.8015, 0.6517, 0.7074], ["Ta", 0.2258, 0.851, 0.6127], ["Be", 0.264, 0.2, 0.2878], ["O", 0.5802, 0.1475, 0.0173], ["O", 0.7814, 0.0497, 0.4016], ["O", 0.5457, 0.6871, 0.8492], ["O", 0.9658, 0.6973, 0.8742], ["O", 0.0276, 0.2528, 0.7595], ["Ta", 0.2379, 0.659, 0.1149], ["O", 0.7004, 0.2465, 0.5859], ["Be", 0.6386, 0.2793, 0.0635], ["Ta", 0.4, 0.9872, 0.7987], ["O", 0.7857, 0.0096, 0.9818], ["O", 0.9233, 0.9622, 0.7557], ["Ta", 0.0994, 0.608, 0.814], ["O", 0.0584, 0.3808, 0.0905], ["O", 0.2456, 0.7257, 0.4731], ["O", 0.6604, 0.3561, 0.9545], ["O", 0.4536, 0.4209, 0.341], ["Ta", 0.441, 0.9698, 0.3726], ["O", 0.071, 0.6265, 0.0584], ["O", 0.3219, 0.2008, 0.1683], ["Be", 0.7708, 0.8673, 0.0046], ["O", 0.0662, 0.5056, 0.2658], ["Ta", 0.8797, 0.5842, 0.5812], ["O", 0.8565, 0.5543, 0.1503], ["O", 0.5828, 0.4522, 0.5557], ["O", 0.7041, 0.0156, 0.1885], ["O", 0.7537, 0.2209, 0.1328], ["O", 0.5621, 0.9402, 0.8433], ["Ta", 0.3823, 0.658, 0.7862], ["Be", 0.3536, 0.7115, 0.3746], ["Ta", 0.478, 0.4927, 0.1952], ["Be", 0.1407, 0.3623, 0.4344], ["O", 0.1932, 0.7126, 0.7137], ["Be", 0.7631, 0.3125, 0.8582], ["O", 0.5751, 0.8736, 0.4326], ["O", 0.2582, 0.6479, 0.9064], ["O", 0.4785, 0.963, 0.2077], ["O", 0.1873, 0.17, 0.5965], ["O", 0.7024, 0.4188, 0.7594], ["Ta", 0.7306, 0.6572, 0.1132], ["Be", 0.0535, 0.2269, 0.6119], ["O", 0.8549, 0.7739, 0.0717], ["O", 0.9415, 0.126, 0.6068], ["Ta", 0.0459, 0.3125, 0.9248], ["O", 0.3399, 0.3042, 0.9388], ["O", 0.887, 0.3542, 0.9211]]}, "run_times": ["r²SCAN and HSE06 on the channel's crystal in our DFT code (4 atoms): 11 s on 16 vCPUs (Intel Xeon).", "melt, quench and vibrations of the glass with PET-MAD, 6 runs (110 atoms): 1,181 to 3,179 s each on 4 vCPUs (AMD EPYC, Intel Xeon).", "r²SCAN relaxation of the glass in our DFT code, 6 runs (110 atoms): 138 to 606 s each on 16 vCPUs (AMD EPYC, Intel Xeon).", "levels of the glass in our DFT code, once with HSE06 and twice with dielectric-dependent PBE0, 6 runs (110 atoms): 315 to 373 s each on 16 vCPUs (AMD EPYC, Intel Xeon).", "melt and quench of the insulator on the channel with PET-MAD, 10 runs (298 atoms): 707 to 2,955 s each on 16 vCPUs (AMD EPYC, Intel Xeon).", "r²SCAN relaxation of the stack in our DFT code, 10 runs (388 atoms): 319 to 701 s each on 16 vCPUs (AMD EPYC, Intel Xeon)."]}